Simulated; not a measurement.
{"formula": "Sr2ScInSe5", "space_group": "Cmc2_1", "property": "effective masses", "method": {"name": "r²SCAN+rVV10 without spin–orbit coupling or phonons, as the bare bands' conductivity masses, averaged over each edge's carriers at 300 K", "program": "The DFT code and BoltzTraP2 26.3.1", "known_error": "In our tests against HSE06 with spin–orbit coupling, r²SCAN's mean masses were 8% off for the electrons of 12 semiconductors and 13% off for the holes of nine, which were mostly too light."}, "notes": ["A carrier's mass is the harmonic mean over directions.", "The distance to the next band is the least at one k-point, among the states within 0.1 eV of the edge.", "Spin–orbit coupling on its heavy atoms can change the masses markedly.", "Coordinates of k are in the reciprocal axes of the conventional cell.", "The remaining notes are on the crystal's structure and ground state.", "The gap in r²SCAN+rVV10 is typically 20 to 30% too narrow, by our tests."], "values": {"electron_mass_mₑ": 0.53, "electron_masses_by_direction_mₑ": {"along a": 0.29, "along c": 0.56, "along b": 2.5}, "electron_density_of_states_mass_mₑ": 0.68, "effective_density_of_conduction_states_at_300_K_per_cm3": 1.4e+19, "conduction_bottom_at": "zone-boundary point k = (0, 1, 0)", "distance_to_the_next_conduction_band_eV": 0.1, "hole_mass_mₑ": 1.3, "hole_masses_by_direction_mₑ": {"along c": 1.1, "along b": 1.3, "along a": 1.4}, "hole_density_of_states_mass_mₑ": 1.4, "effective_density_of_valence_states_at_300_K_per_cm3": 4e+19, "valence_top_at": "Γ", "distance_to_the_next_valence_band_eV": 0.0}, "structure": {"cell": {"a": 4.092, "b": 18.004, "c": 12.926}, "sites": [["Sr", "4a", 0, 0.1155, 0], ["Sr", "4a", 0, 0.1354, 0.3679], ["Sc", "4a", 0, 0.2143, 0.6592], ["In", "4a", 0, 0.4491, 0.2383], ["Se", "4a", 0, 0.0545, 0.6186], ["Se", "4a", 0, 0.2866, 0.0216], ["Se", "4a", 0, 0.3084, 0.3063], ["Se", "4a", 0, 0.3587, 0.6798], ["Se", "4a", 0, 0.4939, 0.9149]], "relaxed_in": "r²SCAN+rVV10", "starting_structure": "a calculated one from the Alexandria database"}, "ground_state": {"method": "r²SCAN+rVV10", "program": "dft", "energy_above_hull_meV_per_atom": 18, "magnetic_order": "none"}, "run_times": {"this_property": ["r²SCAN+rVV10 single point with band energies, 6 runs (18 atoms, 20 k-points): from 16 s (bands at 28 k-points) to 2.1 min (bands at 320 k-points) on 16 vCPUs, summing to 7.2 min.", "BoltzTraP2, band interpolation and Boltzmann transport (18 atoms, 8 bands, 371 irreducible k-points): 9 s on 4 vCPUs (AMD EPYC).", "Together these used 1.9 vCPU-hours."]}}